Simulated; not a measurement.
{"material": "amorphous As₂₅Se₂₉Te₂₇S₁₉", "family": "selector and phase-change alloys", "design": {"base": "As", "second": "Se", "second_percent": 29, "third": "Te", "third_percent": 27, "fourth": "S", "fourth_percent": 19}, "nominal_atomic_percent": {"As": 25.0, "S": 19.0, "Se": 29.0, "Te": 27.0}, "method": "A learned potential (a NEP) cooled 6 melts of about 100 atoms (starting temperature 1200 K) at 0.7 K/ps, under 0.3 GPa, and another, PET-MAD, annealed them. r²SCAN+rVV10 then relaxed each glass's atoms and volume at 0 K. The melts were cooled under a load, which was chosen to bring six trial glasses near their measured densities. So fast a quench leaves more disorder than a real glass has, and the composition may really crystallise or unmix. VASP then calculated the cells in r²SCAN+rVV10 at one k-point, without spin. A cell counts as relaxed if no force is over 0.15 eV/Å. A learned potential proposes how the ions follow a strain or a field, and directions in which it slides are pinned. That can leave one cell's modulus a fifth too high. The moduli are Voigt's averages, an upper bound. Neighbours are counted within 0.4 Å of the sum of their covalent radii but not across four-membered rings, and their means are over the atoms. The mean bond length averages each kind of bond's median. The formation energy is from the elements' crystals and molecules, whose runs had their own cutoff and k-meshes, with no correction. The electrons' responses are plain r²SCAN's. The spectrum is of independent electrons on a finer mesh, with the empty bands raised by HSE06's shift. Tauc's line is fitted where α is 100,000 to 400,000 per cm. The index is at 1550 nm, from that spectrum alone. The index leaves out the defects' absorption, below the Tauc gap or under 0.25 eV in r²SCAN. A nearly gapless cell's index can be a fifth from the others'.", "check_against_measurements": {"summary": "Against measurements on chalcogenide films and glasses, this method's mean error, and its root-mean-square error in a change, were: density 3% low and 4% (32 cases, and 1 with no value); Young's modulus 14% low and 20% (32 cases); index 7% high and 11% (18 cases); dielectric constant κ 4% high and 24% (8 cases, and 2 with no value); Tauc gap 22% low and 29% (27 cases). Over amorphous materials of all sorts, they were 1% high and 2% for 50 bond lengths, and 1% high and 13% for 53 coordination numbers. Between like materials the Tauc gap did no better than predicting no change. There were too few cases to judge dielectric constant κ. No formation energy or thermal conductivity was compared.", "properties": {"density": {"bar": "met", "least_change_taken_as_resolved": "10%"}, "Young's modulus": {"bar": "missed, with an error in a change of 20%, against a bar of 13% and 44% for predicting no change", "least_change_taken_as_resolved": "22%"}, "refractive index": {"bar": "missed, with an error in a change of 11%, against a bar of 3.5% and 22% for predicting no change", "least_change_taken_as_resolved": "13%"}, "mean bond length": {"bar": "missed, with an error in a change of 2.7% among films, against a bar of 2% and 22% for predicting no change", "least_change_taken_as_resolved": "4%"}, "mean coordination number": {"bar": "missed, with an error in a change of 13% (15% among films), against a bar of 10% and 69% for predicting no change", "least_change_taken_as_resolved": "17%"}}, "failed": {"Tauc gap, between like materials": "an error in a change of 29%, against a bar of 9% and 24% for predicting no change"}}, "remarks": ["Tauc's line is fitted to the cells' mean r²SCAN spectrum of independent electrons, raised by that much, where α is 100,000 to 400,000 cm⁻¹."], "density_g_per_cm3": {"mean": 4.532, "standard_error": 0.022, "cells": 6}, "youngs_modulus_gpa": {"mean": 16.873, "standard_error": 1.065, "cells": 6}, "refractive_index": {"mean": 3.39, "standard_error": 0.059, "cells": 4}, "tauc_gap_ev": {"mean": 0.968, "standard_error": 0.124, "cells": 4}, "mean_coordination": {"mean": 2.327, "standard_error": 0.013, "cells": 6}, "mean_bond_length_angstrom": {"mean": 2.482, "standard_error": 0.003, "cells": 6}, "formation_energy_ev_per_atom": {"mean": 0.022, "standard_error": 0.002, "cells": 6}, "reuss_lower_bound_on_youngs_modulus_gpa": 14.811, "neighbours": {"As": {"As": {"number": 0.027, "median_distance_angstrom": 2.534}, "S": {"number": 1.18, "median_distance_angstrom": 2.28}, "Se": {"number": 1.54, "median_distance_angstrom": 2.435}, "Te": {"number": 0.267, "median_distance_angstrom": 2.688}}, "S": {"As": {"number": 1.553, "median_distance_angstrom": 2.28}, "S": {"number": 0.053, "median_distance_angstrom": 2.033}, "Se": {"number": 0.07, "median_distance_angstrom": 2.21}, "Te": {"number": 0.289, "median_distance_angstrom": 2.433}}, "Se": {"As": {"number": 1.328, "median_distance_angstrom": 2.435}, "S": {"number": 0.046, "median_distance_angstrom": 2.21}, "Se": {"number": 0.115, "median_distance_angstrom": 2.356}, "Te": {"number": 0.54, "median_distance_angstrom": 2.606}}, "Te": {"As": {"number": 0.247, "median_distance_angstrom": 2.688}, "S": {"number": 0.204, "median_distance_angstrom": 2.433}, "Se": {"number": 0.58, "median_distance_angstrom": 2.606}, "Te": {"number": 1.235, "median_distance_angstrom": 2.811}}}, "spectrum": {"note": "Near and below the gap it includes the defect states that so fast a quench leaves.", "photon_energy_ev": [0.5, 1.0, 1.5, 2.0, 2.5, 3.0, 3.5, 4.0], "epsilon_2": [3.287, 2.141, 3.585, 6.764, 9.718, 11.025, 11.211, 10.28]}, "notes_on_the_results": {"remarks": ["Cell 1 gave no response to a field. Its gap in r²SCAN is under 0.25 eV, which is too narrow for a finite field.", "Cell 3 gave no response to a field. Its gap in r²SCAN is under 0.25 eV, which is too narrow for a finite field.", "Cell 4 gave no response to a field. Its gap in r²SCAN is under 0.25 eV, which is too narrow for a finite field.", "HSE06's highest filled and lowest empty levels at Γ, which may be a defect's, lie 0.55, 1.15, 0.46, 0.48 eV apart in the cells. It puts the six levels on each side of the gap 0.41 eV further apart, on average, than r²SCAN does.", "The cells' own indices are 3.554, 3.372, 3.339, 3.287, and those cells' mean density is 4.560 g/cm³."]}, "run_times": ["melt and quench on a learned NEP in LAMMPS, and an anneal on PET-MAD-S 1.6, 6 runs (96 to 104 atoms): 1,014 to 1,137 s each on 4 vCPUs (AMD EPYC).", "r²SCAN+rVV10 relaxation in VASP, 6 runs (96 to 104 atoms): 887 to 3,538 s each on 16 vCPUs (AMD EPYC, Intel Xeon).", "r²SCAN response to a field in VASP, with no result, 3 runs: 60 to 238 s each on 16 vCPUs (AMD EPYC, Intel Xeon).", "r²SCAN+rVV10 elastic constants in VASP, 6 runs (96 to 104 atoms): 1,110 to 2,147 s each on 16 vCPUs (AMD EPYC, Intel Xeon).", "HSE06 levels in VASP, 4 runs (96 to 104 atoms): 180 to 268 s each on 16 vCPUs (AMD EPYC).", "r²SCAN optical spectrum in VASP, 4 runs (96 to 104 atoms): 564 to 971 s each on 16 vCPUs (AMD EPYC).", "r²SCAN response to a field in VASP (104 atoms): 1,987 s on 16 vCPUs (AMD EPYC).", "r²SCAN+rVV10 force constants in VASP (104 atoms): 831 s on 16 vCPUs (Intel Xeon)."]}